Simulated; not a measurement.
{"formula": "Sc2(SeO3)2(SeO4)", "space_group": "P2_1/c", "property": "Bader charges", "method": {"name": "r²SCAN, with Bader's analysis of the density", "program": "our DFT code", "known_error": "In our tests on over 100 crystals, our DFT code's and VASP's mean charges of an element differed by 0.01 e in the median, and by about 0.3 e at most, in perchlorates, where our DFT code's match a calculation with all the electrons."}, "notes": ["Sites are numbered by element in the order of the structure's list, and are given only where an element's atoms differ by 0.05 e or more.", "A Bader charge is not an oxidation state: in a salt it's usually smaller, and in an alloy it also counts how the atoms share the space.", "Our own script averages the atoms' charges, and gives any maximum of the density on a bond between two like atoms of a non-metal or metalloid to those atoms.", "The remaining notes are on the crystal's structure and ground state.", "The gap in r²SCAN is typically 20 to 30% too narrow, by our tests."], "values": {"mean_charges_e": {"Sc": 2.2, "Se": 2.44, "O": -1.17}, "charges_of_unlike_sites_e": {"Se1": 3.05, "Se2": 2.12, "Se3": 2.15, "O1": -1.19, "O2": -1.14, "O3": -1.16, "O4": -1.2, "O5": -1.15, "O6": -1.16, "O7": -1.16, "O8": -1.17, "O9": -1.19, "O10": -1.2}, "mean_basin_volumes_Å3": {"Sc": 8.4, "Se": 14.7, "O": 15.8}}, "structure": {"cell": {"a": 6.555, "b": 10.881, "c": 12.775, "beta": 104.01}, "sites": [["Sc", "4e", 0.1991, 0.1602, 0.409], ["Sc", "4e", 0.2688, 0.7093, 0.5368], ["Se", "4e", 0.1397, 0.6478, 0.7794], ["Se", "4e", 0.2869, 0.1039, 0.0454], ["Se", "4e", 0.3207, 0.5304, 0.1491], ["O", "4e", 0.0701, 0.1954, 0.0011], ["O", "4e", 0.0808, 0.2208, 0.7714], ["O", "4e", 0.0896, 0.5089, 0.815], ["O", "4e", 0.1236, 0.6305, 0.0864], ["O", "4e", 0.2294, 0.5282, 0.4784], ["O", "4e", 0.2734, 0.725, 0.8833], ["O", "4e", 0.2901, 0.6357, 0.6934], ["O", "4e", 0.3121, 0.0743, 0.5531], ["O", "4e", 0.4124, 0.1808, 0.9611], ["O", "4e", 0.4913, 0.1319, 0.3688]], "relaxed_in": "r²SCAN", "starting_structure": "a measured one from the Crystallography Open Database"}, "ground_state": {"method": "r²SCAN", "program": "our DFT code", "energy_above_hull_meV_per_atom": 0, "magnetic_order": "none"}, "run_times": {"this_property": ["Our DFT code, r²SCAN single point with Bader charges (60 atoms, 54 k-points): 47 s on 16 vCPUs (AMD EPYC)."]}}